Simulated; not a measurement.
{"property": "capture of carriers at a defect's level", "host": "cubic BN", "formula": "BN", "space_group": "F-43m", "defect": "a vacancy of N", "symbol": "v_N", "level": "(0/-1)", "series": ["Capture at the levels of v_N in cubic BN", "Capture at the (0/-1) level of v_N in cubic BN, alone and with a neighbouring defect", "Capture at the (0/-1) level of defects on a site of N in cubic BN", "Capture at the (0/-1) level of a vacancy on an anion's site, in several hosts"], "method": "Every value is calculated by DFT, and not measured, in our plane-wave PAW DFT code. Each is under its method's name: the screened hybrid HSE06; DD-r²SCAN, which is r²SCAN with a share of 1/ε∞ = 0.224 of unscreened exact exchange; the middle-range hybrid HISS; or plain r²SCAN, whose gap is too narrow. The cell has 216 sites, on r²SCAN's lattice, with one mean-value k-point and smooth cutoffs centred on 480 eV (HSE06 and HISS) and 510 eV (DD-r²SCAN and r²SCAN). Each charge's start came from a search of many sites, shapes and spins in r²SCAN and HSE06, on an earlier build. HSE06 relaxed those starts. To find two states that a downhill path joins, one charge's structure is then given the other charge and relaxed. Each method relaxed both states at those spins, and followed each along the line through the minima, with closed shells kept unpolarised. Lower electronic states were searched for at both minima's structures, and not at the other points. The points take a looser SCF tolerance than the default, which moved a test's energy by under 0.2 meV. Where the carrier leaves its orbital on the defect, the difference of the two curves is extended as a straight line. Levels have Kumagai and Oba's correction (Phys. Rev. B 89, 195205), and count from that method's own band edges. The ions beyond the cell are added, as a second vibration that a point charge displaces, to the relaxation energies, Huang–Rhys factors, light, barriers and cross-sections. Cross-sections follow Alkauskas, Yan and Van de Walle (Phys. Rev. B 90, 075202), on each method's anharmonic curves. All take HSE06's electron–phonon coupling with the bands within 26 meV of the edge, uncorrected for the cell's charge, and a point charge's Sommerfeld factor at HSE06's harmonic mean mass. That analysis is by our own code. There is no spin–orbit coupling, dispersion term, vibrational entropy or narrowing of the gap by vibrations.", "lab_check": {"result": "This kind missed most of the marks that were set before it was compared with measurements. Only its levels passed. The figures are HSE06's, mostly for Si, Ge and GaN, and no gate oxide or silicon nitride was checked.", "levels": "Passed in HSE06 and DD-r²SCAN, and missed in the other two. 55 of 57 were found, and missed by 0.13 eV on average (10% of the gap), and by up to 0.67. DD-r²SCAN's missed by 0.13, HISS's by 0.18 and r²SCAN's by 0.28. Differences within a host missed by 0.14 eV, which is 90% of their mean size, though those over 0.2 eV had the right sign in 93% of pairs. The only three in oxides (Ga₂O₃ and ZnO) were all about 0.4 eV too shallow (34 to 71% of their depth). HSE06's gaps of GaN and AlN are 8% too narrow, and the other hybrids' 5 to 16% too wide. Oxides' gaps may be further off.", "relaxation_energies": "Missed. 20 were too large by 0.17 eV on average (53% of the measured mean), as an offset and not a factor, and the other hybrids' were larger still. In GaN about 0.07 eV of that comes from how the measured ones are defined. Changes within a host were good to 28%, and those over 0.1 eV had the right sign in 96% of pairs. Ten phonon energies were 37% too low, largely as they leave out the ions beyond the cell.", "light": "Missed. All 16 energies were too low, by 0.45 eV on average (17%; DD-r²SCAN's missed by 12% and HISS's by 11%) and by up to 1.3 in ZnO, though changes over 0.2 eV within a host all had the right sign. Ten widths in GaN were within 11% on average, but their order was unreliable.", "cross_sections": "Missed badly. 30 of 44 got a value. The 16 that release under three times their relaxation energy were off by a median factor of 10, and by up to 10⁵. The other 14 were off by a median factor of about 6,000, and by up to 10¹⁰ or more, nearly all too low, as were all 7 at attractive centres.", "barriers": "Missed. The cross-sections' own had a value for only 11, which missed by 0.02 eV on average, or as much as their size. Of the 16 classical barriers on the curves, 8 were under 0.1 eV, and the rest were 0.12 to 2.3 eV. So a high barrier or a small cross-section here doesn't show that the real capture is slow."}, "known_error": "A random sample, of 69 levels of 25 defects, was repeated in HSE06 in a cell about twice as large, at one k-point. In gaps over 2 eV the levels moved by 0.3% of the gap on average, the relaxation energies by 1.5% of their mean and the barriers by 5% of theirs. In narrower gaps those were 1.3%, 7% and 27%, the last mostly in a few cases. Cross-sections typically moved under twofold, but at worst by over 10⁵ (in Ge). By the later, fuller set of those repeats, about one in nine distances between the minima, and one in seven Huang–Rhys factors, moved by 10% or more. Searching 26 crossings in all coordinates changed their barriers by about 20% of their mean, and lowered 5 by over 0.1 eV. In a small cell, VASP's HSE06 repeated 172 sums of the two relaxation energies to 0.3% of their mean in the wider gaps, and to 0.5% in the narrower. In one more it ended in another electronic state, and was 55% higher. A barrier that rests on an extended curve is rough. Searching 61 defects again, with three times the random moves, found a lower state at 7 of their 183 stable charges (4%).", "definitions": "Q is the mass-weighted distance along the straight line from the higher charge's minimum (x = 0) to the lower's (x = 1). A charge's relaxation energy is its energy at the other's structure above its own minimum. Its phonon energy is from the cell's curvature along Q about that minimum, and its Huang–Rhys factor counts the phonons in its relaxation. A barrier on the curves is the least classical energy at which the two states meet, with the carrier at its band's edge. Tunnelling or a crossing off the line can make a real activation energy far lower, and a repulsive centre's field adds to it. Marcus's is (released − λ)²/4λ, for the mean relaxation energy λ, where the two are within twofold. A capture is inverted if it releases more than the final charge's relaxation energy. Light's energies are vertical ones, between the level and that band's edge. They're given where they lie in the gap and both charges keep the carrier on the defect, and don't show that it glows. A width is at half height, for a Gaussian. It takes one vibration along the line for all those in the cell, and so is narrower than they would give wherever soft and stiff ones both take part. A cross-section is for direct capture by many phonons alone, into one final structure, and is the coefficient over √(3kT/m), with the density-of-states mass. It leaves out capture through excited or hydrogen-like states, other vibrations, Auger capture and light, so a real one can be far larger. The carrier is taken to be in its band, though many oxides trap holes by themselves. A host's atom between the sites, with an empty site beside it, has sometimes just swung aside by about 1 Å, with its bonds whole. A small v is a vacancy.", "notes_with_values_in_HSE06_unless_they_name_another_method": ["Some of these results are doubtful; see the notes after them."], "band_gap_eV": {"HSE06": 5.79, "DD-r²SCAN": 6.68, "HISS": 6.65, "r²SCAN": 5.0}, "level_above_valence_band_eV": {"HSE06": 4.71, "DD-r²SCAN": 5.22, "HISS": 5.22, "r²SCAN": 4.18}, "distance_between_the_minima_u½Å": {"HSE06": 1.64, "DD-r²SCAN": 1.68, "HISS": 1.68, "r²SCAN": 1.68}, "longest_move_of_an_atom_Å": {"HSE06": 0.23, "DD-r²SCAN": 0.23, "HISS": 0.23, "r²SCAN": 0.23}, "part_of_each_relaxation_energy_from_ions_beyond_the_cell_eV": 0.15, "states": [{"charge": 0, "net_spin_μB": 1, "structure_in_HSE06": "A 4-fold site of N is empty.", "relaxation_energy_eV": {"HSE06": 1.73, "DD-r²SCAN": 1.85, "HISS": 1.9, "r²SCAN": 1.75}, "phonon_energy_meV": {"HSE06": 72, "DD-r²SCAN": 73, "HISS": 74, "r²SCAN": 71}, "Huang_Rhys_factor": {"HSE06": 23.0, "DD-r²SCAN": 24.0, "HISS": 25.0, "r²SCAN": 23.0}}, {"charge": -1, "net_spin_μB": 0, "structure_in_HSE06": "A 4-fold site of N is empty.", "relaxation_energy_eV": {"HSE06": 1.32, "DD-r²SCAN": 1.42, "HISS": 1.48, "r²SCAN": 1.3}, "phonon_energy_meV": {"HSE06": 70, "DD-r²SCAN": 71, "HISS": 72, "r²SCAN": 70}, "Huang_Rhys_factor": {"HSE06": 18.0, "DD-r²SCAN": 19.0, "HISS": 19.0, "r²SCAN": 17.0}}], "electron_capture": {"reaction": "v_N(0) + e⁻ → v_N(-1)", "centre": "neutral", "energy_released_eV": {"HSE06": 1.07, "DD-r²SCAN": 1.46, "HISS": 1.43, "r²SCAN": 0.81}, "barrier_on_the_curves_eV": {"HSE06": 0.02, "DD-r²SCAN": 0.0, "HISS": 0.0, "r²SCAN": 0.07}, "Marcus's_barrier_eV": {"HSE06": 0.03, "DD-r²SCAN": 0.0, "HISS": 0.01, "r²SCAN": 0.08}, "absorbed_light_that_frees_the_carrier_eV": {"HSE06": 2.8, "DD-r²SCAN": 3.31, "HISS": 3.32, "r²SCAN": 2.57}, "doubts_on_the_cross_section": "The coupling along the line is very weak, as it is where symmetry forbids it, so other vibrations, or a band just past the edge, may carry the capture.", "direct_multiphonon_cross_section_at_300_K_cm²": {"HSE06": 1.4e-17, "DD-r²SCAN": 2.2e-17, "HISS": 2.1e-17, "r²SCAN": 3.2e-18}, "its_range_among_the_hybrids_in_decades": 0.2, "in_HSE06": {"coupling_eV_per_u½Å": 0.0029, "coupling_taken_at": "v_N(-1)", "Sommerfeld_factor_at_300_K": 1.0, "coefficient_at_300_K_cm³_per_s": 2.5e-10, "cross_section_cm²": {"150 K": 2e-17, "450 K": 1.1e-17}, "its_activation_energy_near_300_K_eV": -0.02}}, "hole_capture": {"reaction": "v_N(-1) + h⁺ → v_N(0)", "centre": "attractive", "energy_released_eV": {"HSE06": 4.71, "DD-r²SCAN": 5.22, "HISS": 5.22, "r²SCAN": 4.18}, "barrier_rests_on_an_extended_curve_in": "DD-r²SCAN, HISS and r²SCAN", "barrier_on_the_curves_eV": {"DD-r²SCAN": "over 2.5"}, "Marcus's_barrier_eV": {"HSE06": 1.66, "DD-r²SCAN": 1.96, "HISS": 1.85, "r²SCAN": 1.15}, "emitted_light_eV": {"HSE06": 2.99, "DD-r²SCAN": 3.37, "HISS": 3.33, "r²SCAN": 2.43}, "its_width_at_0_K_eV": {"HSE06": 0.87, "DD-r²SCAN": 0.9, "HISS": 0.92, "r²SCAN": 0.86}, "absorbed_light_that_frees_the_carrier_eV": {"DD-r²SCAN": 6.64}, "doubts_on_the_cross_section": "An attractive centre often captures much faster through its hydrogen-like states.", "direct_multiphonon_cross_section_at_300_K_cm²": {"HSE06": 5.4e-23, "DD-r²SCAN": 1.4e-24, "HISS": 6.4e-24, "r²SCAN": 1.5e-20}, "its_range_among_the_hybrids_in_decades": 1.6, "in_HSE06": {"coupling_eV_per_u½Å": 0.035, "coupling_taken_at": "v_N(0)", "Sommerfeld_factor_at_300_K": 16.0, "coefficient_at_300_K_cm³_per_s": 6.3e-16, "cross_section_cm²": {"150 K": 5e-23, "450 K": 1.4e-22}, "its_activation_energy_near_300_K_eV": 0.03}}, "agreement_between_methods": {"the_level_lies": {"in the gap's upper half": "HSE06, DD-r²SCAN, HISS and r²SCAN"}, "the_lower_barrier_on_the_curves_is": {"the electron's": "HSE06, DD-r²SCAN, HISS and r²SCAN"}, "the_electron's_capture_is": {"not inverted": "HSE06, HISS and r²SCAN", "inverted": "DD-r²SCAN"}, "the_hole's_capture_is": {"inverted": "HSE06, DD-r²SCAN, HISS and r²SCAN"}, "range_of_λ_among_the_hybrids_as_percent_of_its_mean": 10}, "atoms_in_HSE06": {"orbital_that_takes_the_carrier": "By Löwdin's projections at x = 0.5 and one k-point, which can make like atoms differ, it has 19% on B4 (mostly p), 18% on B3 (mostly p), 18% on B2 (mostly p) and 18% on B1 (mostly p), and 2% on the half of the atoms that is furthest from the defect.", "bonds_and_near_distances_that_change_most_Å_from_0_to_-1": ["B2–B3 2.458 → 2.021", "B1–B4 2.456 → 2.026", "B3–N2 1.602 → 1.795", "N3–B2 1.602 → 1.795", "B1–N1 1.603 → 1.794", "B4–N4 1.602 → 1.789", "B4–B3 2.647 → 2.560", "B6–N5 1.563 → 1.540", "B5–N6 1.563 → 1.540"], "shortest_distances_between_a_vacancy's_neighbours_Å": ["B–B 2.46 → 2.02 (2.55 in the perfect crystal)", "B–B 2.46 → 2.03 (2.55 in the perfect crystal)", "B–B 2.64 → 2.56 (2.55 in the perfect crystal)", "B–B 2.64 → 2.56 (2.55 in the perfect crystal)", "B–B 2.65 → 2.56 (2.55 in the perfect crystal)", "B–B 2.65 → 2.56 (2.55 in the perfect crystal)"], "columns": "atom | place at x = 0, in Å from the defect's middle | move to x = 1, in Å | moments at x = 0 and 1, in μB | Bader charges likewise", "nearest_atoms": ["B1 | -0.87 -0.87 -0.99 | 0.15 0.15 -0.07 | 0.14 0.00 | 1.75 1.51", "B2 | -0.87 0.87 0.99 | 0.16 -0.15 0.07 | 0.15 0.00 | 1.75 1.50", "B3 | 0.87 -0.87 0.99 | -0.15 0.16 0.07 | 0.15 0.00 | 1.75 1.50", "B4 | 0.87 0.87 -1.00 | -0.15 -0.15 -0.06 | 0.16 0.00 | 1.74 1.51", "N1 | -1.76 -1.76 -0.01 | 0.02 0.02 0.01 | 0.00 0.00 | -2.23 -2.18", "N2 | 1.76 -1.76 0.01 | -0.02 0.02 -0.01 | 0.00 0.00 | -2.23 -2.18", "N3 | -1.76 1.76 0.01 | 0.02 -0.02 -0.01 | 0.00 0.00 | -2.23 -2.18", "N4 | 1.76 1.76 -0.01 | -0.02 -0.02 0.01 | 0.01 0.00 | -2.23 -2.18", "N5 | 0.01 -1.80 -1.83 | 0.01 -0.01 -0.04 | 0.03 0.00 | -2.27 -2.28", "N6 | -1.80 0.01 -1.83 | -0.01 0.01 -0.04 | 0.03 0.00 | -2.27 -2.28", "B5 | -2.71 -0.90 -2.72 | 0.01 0.01 0.00 | 0.01 0.00 | 2.24 2.24", "B6 | -0.90 -2.71 -2.72 | 0.01 0.01 0.00 | 0.01 0.00 | 2.24 2.24"]}, "curves_in_HSE06": {"columns": "x | Q in u½Å | the cell's energy in eV above its own minimum, of v_N(0) | of v_N(-1). Brackets mark a point that the curve leaves out, as one charge's electrons are changing their state there or before it, and a dash one that wasn't obtained.", "points": ["-1.30 | -2.13 | 2.673 | –", "-1.08 | -1.78 | 1.648 | –", "-0.59 | -0.97 | 0.547 | (2.468)", "-0.30 | -0.48 | 0.148 | 1.816", "0.00 | 0.00 | 0.000 | 1.175", "0.25 | 0.41 | 0.101 | 0.705", "0.50 | 0.82 | 0.399 | 0.336", "0.75 | 1.23 | 0.889 | 0.091", "1.00 | 1.64 | 1.579 | 0.000", "1.32 | 2.16 | 2.768 | 0.181", "1.56 | 2.57 | 3.966 | 0.641", "1.80 | 2.95 | 5.341 | 1.448", "2.02 | 3.31 | (6.861) | 2.659"]}, "host_crystal": {"primitive_cell_Å": ["1.8049 -1.8049 0.0000", "-1.8049 0.0000 -1.8049", "1.8049 1.8049 0.0000"], "supercell_matrix": [[-3, 0, 3], [-3, 0, -3], [-3, -6, -3]], "nearest_image_Å": 10.8, "means_over_directions_in_r²SCAN": {"optical_permittivity": 4.46, "static_permittivity": 6.93, "mean_longitudinal_optical_phonon_meV": 161}, "masses_of_one_band_and_valley_in_HSE06": {"electron": {"density_of_states": 0.41, "harmonic_mean": 0.37}, "hole": {"density_of_states": 1.0, "harmonic_mean": 0.49}}}, "notes_on_the_results": {"notes_with_values_in_HSE06_unless_they_name_another_method": ["At the other charge's structure v_N(-1) has a lower electronic state than the one whose values are given: by 0.24 eV in DD-r²SCAN (net spin 0 μB), 0.17 eV in HISS (net spin 0 μB) and 0.13 eV in r²SCAN (net spin 0 μB)."]}, "run_times": ["HSE06 relaxation and search for lower electronic states in our DFT code, 3 runs (215 atoms): 15 to 23 s each on one H100.", "HSE06 in our DFT code: both charges' relaxations, the points of both curves, and the searches for lower electronic states (215 atoms): 145 s on one H100.", "HSE06 relaxation of the perfect supercell, and band edges in the primitive cell, in our DFT code (216 atoms): 10 s on one H100.", "HSE06 electron–phonon couplings with the band edges in our DFT code (215 atoms): 87 s on one H100.", "DD-r²SCAN in our DFT code: both charges' relaxations, the points of both curves, and the searches for lower electronic states (215 atoms): 181 s on one H100.", "DD-r²SCAN relaxation of the perfect supercell, and band edges in the primitive cell, in our DFT code (216 atoms): 12 s on one H100.", "HISS in our DFT code: both charges' relaxations, the points of both curves, and the searches for lower electronic states (215 atoms): 232 s on one H100.", "HISS relaxation of the perfect supercell, and band edges in the primitive cell, in our DFT code (216 atoms): 22 s on one H100.", "r²SCAN in our DFT code: both charges' relaxations, the points of both curves, and the searches for lower electronic states (215 atoms): 1,172 s on 32 vCPUs (Intel Xeon).", "r²SCAN relaxation of the perfect supercell, and band edges in the primitive cell, in our DFT code (216 atoms): 12 s on 32 vCPUs (AMD EPYC 9755)."]}